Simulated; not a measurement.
{"material": "Pm-3m TmMg(111) on Pbcn W₂C(010)", "family": "joints between two conductors", "design": {"substrate": "W2C", "film": "TmMg", "fit": 1}, "method": "One abrupt interface between two stoichiometric slabs in vacuum, at 0 K, with the film strained to the substrate. Indices are on the axes of each space group's standard setting. Each crystal was relaxed beforehand in r²SCAN+rVV10 in VASP. The learned potential PET-MAD ranked its faces and endings, and with D3 chose the arrangement, and but for magnetic metals and some other magnets set the film's thinning and inner displacements and each slab's far face, which DFT holds as they are. r²SCAN+rVV10 in our DFT code (PAW, 480 eV, dipole correction) relaxed up to 6 Å on each side of the interface, and the same atoms of each slab alone, for up to three pairs of endings. The values are those of the pair whose joined cell has the lowest energy in that DFT, once their unlike far faces are allowed for. The joined cells have the same atoms, and what one far face costs more than another is taken from single points of the same method, on slabs as wide as one repeat of the ending, which have those far faces, as the potential relaxed them, under the same top. A pair whose interface has other shares of the elements can't be compared in that way. It is placed by its work of separation less the cost of its two cuts, which is the potential's with the bare slabs' gain in DFT taken off, against a pair that differs from it in nothing else, and where two do, against the one that puts it further forward.", "check_against_measurements": {"summary": "The works were compared with published values for 30 pairs. The 6 pairs of solid elements, whose values rest on estimated surface energies, were 0.27 J/m² off (root mean square), but the 24 of a metal on a carbide, nitride or boride, mostly measured as liquid drops and then raised by 28% (the median by which the solid metals' calculated surface energies exceed their liquids' measured surface tensions), were 1.3 J/m² too high on average, and their differences hardly beat predicting none (1.15 against 1.26 J/m²). The work functions of 41 faces, nearly all of elements, were 0.31 eV off, and 0.11 eV too low on average. Works between other compounds, and the distance, are unchecked. About a fifth of the library was added after this comparison: most of its magnets, ordered alloys and semimetals, every crystal of over 24 atoms, and those with Pr, Nd or a noble gas.", "properties": {"work of separation": {"bar": "missed, with an error in a change of 1.18 J/m², against a bar of 0.45 and 1.44 for predicting no change", "least_change_taken_as_resolved": "1.45 J/m²"}, "contact potential": {"bar": "missed, with an error in a change of 0.41 eV, against a bar of 0.30 and 0.82 for predicting no change", "least_change_taken_as_resolved": "0.45 eV"}}}, "known_limit": "Where our DFT code holds a lanthanide's 4f shell in the core, it uses pslibrary's PAW files with an added f projector. That projector was set by agreement with VASP, so a repeat in VASP isn't wholly independent.", "warnings": ["The 4f electrons of Tm are held in the core, as for a trivalent atom, by pslibrary's PAW files with an added f projector that was set by agreement with VASP.", "Nothing tests how far the two crystals would react in time, or whether this interface could be grown. Other faces, endings or oxygen contents can give very different values."], "caution": "Some of these results are doubtful; see the notes after them.", "substrate": {"formula": "W2C", "space_group": "Pbcn", "lattice_lengths_A": [4.705, 6.063, 5.194], "face": "(010)", "cells_in_the_ending": 1, "outer_planes_before_relaxing": "W₂C, W₂C at 1.5 Å", "on_the_relaxed_bare_face": "each element's outermost atom lies at a depth of 0.0 Å for C and 0.3 Å for W", "bare_work_function_eV": 4.43}, "film": {"formula": "TmMg", "space_group": "Pm-3m", "lattice_lengths_A": [3.736, 3.736, 3.736], "face": "(111)", "cells_in_the_ending": 1, "outer_planes_before_relaxing": "Tm, Mg at 1.1 Å, Tm at 2.2 Å", "on_the_relaxed_bare_face": "each element's outermost atom lies at a depth of 0.0 Å for Tm and 1.0 Å for Mg", "note": "The lattice lengths are the unstrained crystal's, and the bare levels the strained film's.", "bare_work_function_eV": 2.91}, "fit": "2 cells of TmMg(111) on 2 of W₂C(010), with [10-1] along [001], in 48.9 Å² and 72 atoms; the film is strained by +2.8% and −1.7% in the plane and +0.0% along its normal", "values": {"work_of_separation_J_per_m2": 4.43, "shortest_distance_across_A": 2.18, "contact_potential_eV": -1.52}, "standard_errors": {}, "definitions": {"work_of_separation_J_per_m2": "The energy to part the interface into two relaxed slabs, with the film still strained.", "shortest_distance_across_A": "The shortest distance between an atom of the substrate and one of the film.", "contact_potential_eV": "The film's work function less the substrate's, on the bare faces that join."}, "search": ["the learned potential PET-MAD, with D3's dispersion, relaxed 32 placings of 4 pairs of endings, and has a work of separation of 4.32 J/m² for this one", "W₂C ends, before relaxing and in one cell of its face, in W₂C, W₂C at 1.5 Å", "TmMg ends, before relaxing and in one cell of its face, in Tm, Mg at 1.1 Å, Tm at 2.2 Å", "the potential has no spin, and was given Y in place of Tm"], "other_endings": ["in the same DFT with W₂C ending in W₂C, W₂C at 1.6 Å, which ranks 0.15 J/m² behind: contact potential −1.83 eV and work of separation 4.54 J/m², with a bare work function of 4.73 eV for W₂C and Mg–C nearest across (its joined cell's furthest atom, of Tm, moved 4.81 Å; less sure, for a rearranged joined cell and a slab that may have changed form)", "in the same DFT with TmMg ending in Mg, Tm at 1.1 Å, Mg at 2.2 Å, which ranks 0.57 J/m² behind: contact potential −0.88 eV and work of separation 3.86 J/m², with a bare work function of 3.55 eV for TmMg and Mg–C nearest across (its joined cell's furthest atom, of Mg, moved 2.02 Å; less sure, for a rearranged joined cell)"], "bonding": "shortest distance across 2.18 Å (Mg–C, the film's atom first); contacts within 1.17 times their covalent radii and 0.7 Å of both atoms' shortest: Mg–C 2.0 per nm² at 2.18 Å, Tm–C 6.1 per nm² at 2.35–2.42 Å, Mg–W 2.0 per nm² at 2.85 Å, Tm–W 6.1 per nm² at 3.01–3.06 Å", "structure": {"cell_A": [[0.0, 5.194, 0.0], [-9.41, 0.0, 0.0], [0.0, 0.0, 38.4]], "symbols": "W W C C W W W W C C W W W W C C W W W W C C W W W W C C W W W W C C W W W W C C W W W W C C W W Mg Tm Mg Tm Mg Tm Mg Tm Mg Tm Mg Tm Mg Tm Mg Tm Mg Tm Mg Tm Mg Tm Mg Tm", "substrate_atoms": 48, "positions_from_the_learned_potential_A": [[-1.1, 2.86, 7.35], [-3.61, 4.92, 7.35], [-2.36, 1.29, 7.01], [-2.35, 3.89, 8.58], [-3.62, 2.19, 8.57], [-1.08, 0.4, 8.57], [-3.49, 4.75, 10.16], [-1.22, 3.04, 10.17], [-4.7, 1.29, 10.16], [-4.7, 3.89, 11.64], [-1.22, 0.43, 11.64], [-3.49, 2.17, 11.64], [-1.12, 3.02, 13.2], [-3.56, 4.76, 13.19], [-2.34, 1.3, 13.18], [-2.33, 3.89, 14.69], [-3.57, 2.18, 14.62], [-1.12, 0.43, 14.66], [-3.48, 4.81, 16.21], [-1.22, 3.01, 16.28], [-4.69, 1.32, 16.2], [-4.69, 3.92, 17.74], [-1.25, 0.31, 17.64], [-3.45, 2.29, 17.55], [-5.8, 2.86, 7.35], [-8.31, 4.92, 7.35], [-7.06, 1.29, 7.01], [-7.06, 3.89, 8.58], [-8.32, 2.19, 8.57], [-5.79, 0.4, 8.57], [-8.19, 4.75, 10.16], [-5.92, 3.04, 10.17], [-9.41, 1.29, 10.16], [-9.41, 3.89, 11.64], [-5.92, 0.43, 11.64], [-8.2, 2.17, 11.64], [-5.85, 3.03, 13.18], [-8.28, 4.76, 13.2], [-7.07, 1.3, 13.19], [-7.08, 3.9, 14.68], [-8.29, 2.15, 14.67], [-5.84, 0.43, 14.62], [-8.22, 4.74, 16.28], [-5.91, 3.02, 16.17], [-0.02, 1.27, 16.27], [-0.0, 3.88, 17.92], [-5.97, 0.34, 17.48], [-8.21, 2.23, 17.59], [-1.53, 5.03, 31.39], [-3.16, 2.43, 30.35], [-4.77, 5.03, 29.55], [-1.66, 5.03, 28.33], [-3.26, 2.44, 27.16], [-4.87, 5.04, 26.11], [-1.74, 5.04, 25.03], [-3.35, 2.44, 23.75], [-4.99, 5.02, 22.77], [-3.8, 5.17, 19.61], [-5.83, 2.69, 19.07], [-8.19, 5.09, 19.7], [-6.24, 2.43, 31.39], [-7.87, 5.03, 30.35], [-0.07, 2.43, 29.55], [-6.36, 2.44, 28.33], [-7.96, 5.04, 27.16], [-0.17, 2.44, 26.11], [-6.44, 2.44, 25.03], [-8.07, 5.04, 23.87], [-0.28, 2.46, 22.84], [-6.69, 2.43, 21.93], [-1.62, 5.07, 22.06], [-1.22, 2.61, 19.65]], "relaxed_positions_A": [[-1.1, 2.86, 7.35], [-3.61, 4.92, 7.35], [-2.36, 1.29, 7.01], [-2.35, 3.89, 8.58], [-3.62, 2.19, 8.57], [-1.08, 0.4, 8.57], [-3.49, 4.75, 10.16], [-1.22, 3.04, 10.17], [-4.7, 1.29, 10.16], [-4.7, 3.89, 11.64], [-1.22, 0.43, 11.64], [-3.49, 2.17, 11.64], [-1.13, 3.03, 13.19], [-3.55, 4.76, 13.18], [-2.34, 1.3, 13.2], [-2.32, 3.89, 14.69], [-3.56, 2.18, 14.64], [-1.12, 0.44, 14.68], [-3.47, 4.79, 16.2], [-1.18, 3.03, 16.26], [-4.69, 1.31, 16.23], [-4.68, 3.92, 17.78], [-1.25, 0.31, 17.63], [-3.44, 2.29, 17.54], [-5.8, 2.86, 7.35], [-8.31, 4.92, 7.35], [-7.06, 1.29, 7.01], [-7.06, 3.89, 8.58], [-8.32, 2.19, 8.57], [-5.79, 0.4, 8.57], [-8.19, 4.75, 10.16], [-5.92, 3.04, 10.17], [-9.41, 1.29, 10.16], [-9.41, 3.89, 11.64], [-5.92, 0.43, 11.64], [-8.2, 2.17, 11.64], [-5.85, 3.02, 13.18], [-8.27, 4.76, 13.2], [-7.06, 1.29, 13.2], [-7.07, 3.89, 14.69], [-8.27, 2.14, 14.69], [-5.83, 0.41, 14.65], [-8.2, 4.74, 16.27], [-5.91, 3.03, 16.21], [0.01, 1.28, 16.32], [0.01, 3.89, 17.91], [-5.95, 0.34, 17.52], [-8.16, 2.24, 17.65], [-1.83, 5.04, 31.12], [-3.46, 2.44, 30.08], [-5.07, 5.04, 29.28], [-1.96, 5.04, 28.06], [-3.56, 2.45, 26.89], [-5.17, 5.05, 25.84], [-2.04, 5.05, 24.76], [-3.74, 2.43, 23.43], [-5.4, 5.0, 22.45], [-3.76, 5.17, 19.54], [-5.69, 2.65, 19.24], [-8.21, 5.04, 19.65], [-6.53, 2.44, 31.12], [-8.17, 5.04, 30.08], [-0.37, 2.44, 29.28], [-6.66, 2.44, 28.06], [-8.26, 5.04, 26.89], [-0.47, 2.45, 25.84], [-6.74, 2.45, 24.76], [-8.32, 5.06, 23.72], [-0.66, 2.52, 22.79], [-7.23, 2.42, 21.74], [-1.56, 5.15, 21.78], [-1.2, 2.64, 19.59]], "largest_force_eV_per_A": 0.053}, "notes_on_the_results": {"warnings": ["The joined cell has rearranged, moving an atom of Tm in TmMg by 3.0 Å, and another search could end elsewhere.", "In the joined cell, through much of the slab of TmMg, some distances between neighbours have changed by about 0.4 Å beyond any strain, so it may no longer have the structure that is named.", "The pairs of endings don't all have the same shares of the elements at their interfaces. Between those that differ, the true order depends on the elements' chemical potentials, which the ranking leaves out.", "The comparison with measurements ranked the pairs of endings by their works of separation less the learned potential's costs of cutting their faces, and wasn't repeated with this ranking."]}, "run_times": ["structure search with the learned potential PET-MAD and D3 (72 atoms): 215 s on 16 vCPUs (AMD EPYC).", "r²SCAN+rVV10 relaxation of a slab in our DFT code, 7 runs (24 to 72 atoms): 34 to 289 s each on 16 vCPUs (AMD EPYC).", "r²SCAN+rVV10 single point of a slab in our DFT code, 7 runs (24 to 72 atoms): 31 to 126 s each on 16 vCPUs (AMD EPYC, Intel Xeon).", "r²SCAN+rVV10 single points of two or three slabs that differ in their far faces, for the ranking, in our DFT code (24 to 36 atoms): 157 s on 16 vCPUs (Intel Xeon)."]}